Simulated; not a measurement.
{"formula": "Ca2Co3Rh2B4", "space_group": "Fmmm", "property": "electric field gradients and quadrupole couplings", "method": {"name": "r²SCAN", "program": "dft", "known_error": "In our tests on 74 crystals, 83 quadrupole couplings of various elements lay typically 10% from the measured ones, and within 25% four times in five, though small ones can be far off."}, "notes": ["The gradients are for atoms at rest. Vzz is the tensor's principal value of largest size. A coupling is the size of eQVzz/h, for the isotope's tabulated quadrupole moment Q (Stone, IAEA, INDC(NDS)-0833, 2021). A site's number counts its element's sites in the structure's order.", "At Ca, Co1, Co2 and Rh, a coarser mesh of k-points may change the gradient by up to a quarter, or by 0.04 × 10²¹ V/m² where it is small.", "The remaining notes are on the crystal's structure and ground state.", "r²SCAN puts the magnetic metals Cr, Fe and Co too low in energy beside many of their compounds, so one that has been made can seem unstable, most of all where that element is among its competing phases."], "caution": "Some of these results are doubtful; see the notes after them.", "values": {"sites": {"Ca": {"Vzz_1e21_V_per_m2": -3.3, "asymmetry": 0.88, "isotope": "43Ca", "quadrupole_coupling_size_MHz": 3.26, "highest_NQR_line_MHz": 0.64}, "Co1": {"Vzz_1e21_V_per_m2": -2.99, "asymmetry": 0.03, "isotope": "59Co", "quadrupole_coupling_size_MHz": 30.3, "highest_NQR_line_MHz": 6.5}, "Co2": {"Vzz_1e21_V_per_m2": 1.52, "asymmetry": 0.85, "isotope": "59Co", "quadrupole_coupling_size_MHz": 15.4, "highest_NQR_line_MHz": 3.06}, "Rh": {"Vzz_1e21_V_per_m2": 6.32, "asymmetry": 0.14}, "B": {"Vzz_1e21_V_per_m2": 0.76, "asymmetry": 0.68, "Vzz_axis": "at 87° to its shortest bond (to Co)", "isotope": "11B", "quadrupole_coupling_size_MHz": 0.75, "highest_NQR_line_MHz": 0.403}}}, "structure": {"cell": {"a": 5.252, "b": 9.326, "c": 10.774}, "sites": [["Ca", "8i", 0, 0, 0.3567], ["Co", "4a", 0, 0, 0], ["Co", "8f", 0.25, 0.25, 0.25], ["Rh", "8e", 0.25, 0.25, 0], ["B", "16m", 0, 0.1539, 0.1367]], "relaxed_in": "r²SCAN", "starting_structure": "a calculated one from the Open Quantum Materials Database"}, "ground_state": {"method": "r²SCAN", "program": "dft", "energy_above_hull_meV_per_atom": 51, "magnetic_order": "none"}, "notes_on_the_results": {"notes": ["By Löwdin's projections, B's p orbital along the axis of Vzz holds 0.83 electrons, and the two across it 0.90 each on average. These counts move charge from anions to cations, so they compare only between sites with like neighbours, and to about 0.03 electron. In our tests an imbalance of under 0.2 electron followed the gradient poorly.", "Where the asymmetry is near 1, Vzz's sign and axis say little."]}, "run_times": {"this_property": ["r²SCAN single point with electric field gradients (11 atoms, 1,536 k-points): 12 s on 16 vCPUs (AMD EPYC).", "r²SCAN single point with electric field gradients (11 atoms, 768 k-points): 36 s on 4 vCPUs (Intel Xeon).", "r²SCAN single point (11 atoms, 768 k-points): 35 s on 4 vCPUs (Intel Xeon).", "Together these used 7.9 vCPU-minutes."]}}